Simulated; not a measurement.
{"formula": "C8H10Br2Cl4N6O2Pd", "space_group": "P-1", "property": "Bader charges", "method": {"name": "r²SCAN+rVV10, with Bader's analysis of the density", "program": "our DFT code", "known_error": "In our tests on over 100 crystals, our DFT code's and VASP's mean charges of an element differed by 0.01 e in the median, and by about 0.3 e at most, in perchlorates, where our DFT code's match a calculation with all the electrons."}, "notes": ["Sites are numbered by element in the order of the structure's list, and are given only where an element's atoms differ by 0.05 e or more.", "A Bader charge is not an oxidation state: in a salt it's usually smaller, and in an alloy it also counts how the atoms share the space.", "Our own script averages the atoms' charges, and gives any maximum of the density on a bond between two like atoms of a non-metal or metalloid to those atoms.", "The remaining notes are on the crystal's structure and ground state.", "In a crystal of molecules, the gap in r²SCAN+rVV10 was typically 35 to 45% narrower than by G₀W₀ in our tests."], "values": {"mean_charges_e": {"Pd": 0.65, "C": 0.95, "O": -1.23, "N": -1.32, "H": 0.43, "Br": 0.03, "Cl": -0.56}, "charges_of_unlike_sites_e": {"C1": 2.02, "C2": 1.22, "C3": 0.0, "C4": 0.54, "H1": 0.49, "H2": 0.51, "H3": 0.51, "H4": 0.5, "H5": 0.17}, "mean_basin_volumes_Å3": {"Pd": 20.9, "C": 7.3, "O": 17.9, "N": 14.0, "H": 3.4, "Br": 34.8, "Cl": 29.6}}, "structure": {"cell": {"a": 6.428, "b": 8.611, "c": 9.075, "alpha": 70.93, "beta": 71.42, "gamma": 70.11}, "sites": [["Pd", "1a", 0, 0, 0], ["C", "2i", 0.2457, 0.0559, 0.3965], ["C", "2i", 0.2484, 0.3365, 0.2168], ["C", "2i", 0.266, 0.3919, 0.3423], ["C", "2i", 0.2689, 0.2802, 0.4881], ["O", "2i", 0.2412, 0.9102, 0.4184], ["N", "2i", 0.2366, 0.4335, 0.0722], ["N", "2i", 0.2437, 0.1725, 0.2501], ["N", "2i", 0.2559, 0.1201, 0.5139], ["H", "2i", 0.2312, 0.3822, 0.9876], ["H", "2i", 0.2396, 0.1282, 0.1597], ["H", "2i", 0.2467, 0.0394, 0.6262], ["H", "2i", 0.2389, 0.5576, 0.0411], ["H", "2i", 0.2827, 0.3121, 0.5899], ["Br", "2i", 0.2932, 0.6119, 0.3072], ["Cl", "2i", 0.21, 0.8141, 0.8387], ["Cl", "2i", 0.2697, 0.154, 0.8872]], "relaxed_in": "r²SCAN+rVV10", "starting_structure": "a measured one from the Crystallography Open Database"}, "ground_state": {"method": "r²SCAN+rVV10", "program": "our DFT code", "energy_above_hull_meV_per_atom": 129, "magnetic_order": "none"}, "notes_on_the_results": {"notes": ["The basins leave out 3% of the cell, where the density is under 0.001 electrons per bohr³."]}, "run_times": {"this_property": ["Our DFT code, r²SCAN+rVV10 single point with Bader charges (33 atoms, 100 k-points): 31 s on 16 vCPUs (Intel Xeon)."]}}